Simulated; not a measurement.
{"formula": "NaErO2", "space_group": "C2/c", "property": "point defect", "of": {"defect": "Cl on O's site", "site": ["O", "8f", 0.2056, 0.4365, 0.2082]}, "method": {"name": "HSE06 supercell at one k-point, with the atoms held where r²SCAN left them after a search in PBEsol, and corrected for its size", "program": "VASP 6.6.1, with our DFT code for the band gap and the permittivities, and pydefect 0.10.1 for the correction"}, "notes": ["Only the nearest neighbours are listed, so longer bonds may be left out.", "The remaining notes are on the crystal's structure and ground state.", "Er is calculated as trivalent, with its 4f electrons held in the core, so their moment and levels are left out. Its PAW file is pslibrary's, regenerated with an added f projector that was set by agreement with VASP.", "The gap in r²SCAN is usually too narrow, but the 4f levels that are left out, above all Pr's and Tb's, can really lie inside a wide gap, and make the real one narrower still."], "caution": "Some of these results are doubtful; see the notes after them.", "values": {"host_band_gap_eV": 5.87, "stable_charges": [1, 0], "further_charges_may_be_stable": true, "transition_levels": [{"charges": "+1/0", "above_valence_band_eV": null, "below_conduction_band_eV": null}]}, "structure": {"cell": {"a": 6.565, "b": 13.037, "c": 5.847, "beta": 122.92}, "sites": [["Na", "4e", 0, 0.0557, 0.25], ["Na", "4e", 0, 0.8198, 0.25], ["Er", "4e", 0, 0.3067, 0.25], ["Er", "4e", 0, 0.5672, 0.25], ["O", "8f", 0.2056, 0.4365, 0.2082], ["O", "8f", 0.2296, 0.3119, 0.7099]], "relaxed_in": "r²SCAN", "starting_structure": "a measured one from the Crystallography Open Database"}, "ground_state": {"method": "r²SCAN", "program": "our DFT code", "energy_above_hull_meV_per_atom": 0, "magnetic_order_without_4f_moments": "none"}, "notes_on_the_results": {"notes": ["Charges from +1 to −3 were calculated, in a supercell of 64 atoms whose images lie 9.8 Å apart. There, at one mean-value k-point, away from Γ, VASP relaxed 20 defect structures with PBEsol, and then, with r²SCAN, the best at each charge that the defect held. A relaxation stops, often at its first step in the second functional, once it is predicted to gain under 4 meV more in the first or 8 meV in the second, and that gain is counted. One that runs out of steps may have up to 50 meV left. The size correction (after Kumagai and Oba) uses a static permittivity of 10.8 to 19.1 by axis. Of two sites it is on the one that is lowest at a charge of +1, by 0.21 eV in PBEsol. Its other charges were started only there, and on another site its levels may differ.", "VASP then ran HSE06 on two of the defect's structures and on the perfect cell, with the atoms held. Those are the states that were stable in r²SCAN or might become so, and the hybrid hasn't tested any other charge. The valence-band top is the perfect cell's highest level, moved by r²SCAN's step from its k-point to the true top, and the gap of 5.9 eV is HSE06's by our DFT code. The 4f electrons of Er are held in the core, so any band edge, level or trapping that they would bring is left out.", "As the Fermi level rises through the gap, the defect's charge goes from +1 to 0. (+1/0) isn't settled: at a charge of 0, the study in r²SCAN, with self-interaction taken out, traps its electron, and the hybrid binds it less than that study does, and by under 0.6 eV if at all, on a structure from that study. It isn't known whether the defect can turn negative.", "Counting from the valence-band top, the study from r²SCAN's energies, in the same gap, has (+1/0) at 5.25 eV. That study's energy at a charge of 0 isn't plain r²SCAN's, whose self-interaction tends to spread a carrier. The trapped electron's energy is taken from its orbital, as calculated in the same structure without that carrier.", "At a charge of +1, it has 3 Na at 2.42 to 2.60 Å and 3 Er at 2.65 to 2.72 Å, where O had 3 Er at 2.26 Å and 3 Na at 2.37 to 2.67 Å, and lies 0.4 Å off the site.", "With self-interaction taken out, the study in r²SCAN traps an electron 0.63 eV from the conduction-band bottom, at a charge of 0. Methods can differ by half an eV or more on such a carrier, even on one structure.", "These further numbers aren't settled. A state at a charge of 0 isn't counted, since a carrier is bound less than in r²SCAN with its self-interaction taken out. If it is counted, then by HSE06's own states, at +1 and 0, (+1/0) lies 0.04 eV inside the conduction band.", "No starting structure put a second electron into the first one's distortion, so a state with two may lie lower than any here, which would deepen its level or add one.", "HSE06 often makes so wide a gap too narrow, by a few tenths of an eV or, in the widest, by over 2 eV, so levels may lie further from one edge or both than is given, and one just inside the true gap may be missed."], "on_the_method": {"known_error": "Twenty donors' levels were 0.13 eV from measured ones on average, but the eight deeper than 0.1 eV were 0.3 off and the worst 1.2."}}, "run_times": {"this_property": ["Our DFT code, r²SCAN single point (16 atoms, 48 k-points): 14 s on 4 vCPUs (AMD EPYC).", "Our DFT code, HSE06 single point with band energies (16 atoms, 36 k-points, bands at 2 k-points): 74 s on 16 vCPUs (AMD EPYC).", "Our DFT code, r²SCAN single point with band energies (16 atoms, 90 k-points, bands at 4 k-points): 19 s on 4 vCPUs (AMD EPYC).", "Our DFT code, r²SCAN DFPT Γ-point phonons, permittivity and Born charges with their ground state (16 atoms, 48 k-points, 576-point k-mesh for the field's response in a reduced basis): 6.7 min on 16 vCPUs (AMD EPYC).", "pydefect, finite-size charge corrections, 28 runs: 2 to 3 s each on 4 vCPUs, summing to 60 s.", "Its runs, timed or not, include those on the perfect crystal, and the semilocal search for the defect's structures."]}}